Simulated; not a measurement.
{"formula": "Cu2ZnGeTeS3", "space_group": "Cm", "property": "surface energy and band edges", "of": {"face": "(0 1 0)", "termination": "S, with Cu at 0.16 Å beneath it as cut"}, "method": {"name": "r²SCAN on a slab, with HSE06 for the band edges that are marked so", "program": "dft", "known_error": "In our tests on ten faces, ionisation energies were on average 0.4 eV off in HSE06 and 0.8 in r²SCAN, and up to 1.1 and 1.7 too low (MgO), and seven faces' affinities 0.3 and 0.4 eV off on average, and up to 0.9 and 1.2; the surface energy is untested."}, "notes": ["The cut parts a slightly buckled plane of atoms, and a face that ends in the whole plane can have very different values.", "The cut breaks 4.7 Cu–S (2.30 Å), 4.7 Cu–Te (2.56 Å) and 4.7 Zn–S (2.39 Å) bonds per nm², for the two new faces together.", "The slab is bare and stoichiometric. A learned potential (PET-OMat) chose its cut and starting positions, from which r²SCAN relaxed it, with its middle held. A reconstruction may have been missed.", "The values leave out spin–orbit coupling.", "The remaining notes are on the crystal's structure and ground state.", "r²SCAN puts Cu's and Ag's filled d levels too high, so such a compound's gap is typically 0.6 to 1.1 eV too narrow, and can close."], "values": {"surface_energy_J_per_m2": 0.49, "ionisation_energy_eV": 5.29, "electron_affinity_eV": 4.85, "ionisation_energy_hse06_eV": 5.82, "electron_affinity_hse06_eV": 4.68, "gap_at_face_eV": 0.44, "tensile_surface_stress_averaged_over_directions_N_per_m": 0.1, "outer_atoms_move_out_from_slab_middle_A": {"S": 0.04}}, "structure": {"cell": {"a": 7.785, "b": 7.657, "c": 6.694, "beta": 124.89}, "sites": [["Cu", "4b", 0, 0.2198, 0], ["Zn", "2a", 0.4911, 0, 0.457], ["Ge", "2a", 0.9678, 0, 0.4671], ["Te", "2a", 0.3682, 0, 0.7469], ["S", "2a", 0.8589, 0, 0.7168], ["S", "4b", 0.3564, 0.2598, 0.2177]], "relaxed_in": "r²SCAN", "starting_structure": "a calculated one from the Open Quantum Materials Database", "slab": {"atoms": 40, "thickness_A": 19.1, "surface_cell": {"a": 6.69, "b": 6.77, "gamma": 109.3}}}, "ground_state": {"method": "r²SCAN", "program": "dft", "energy_above_hull_meV_per_atom": 52, "magnetic_order": "none"}, "notes_on_the_results": {"notes": ["Another cut of this face gives 0.47 J/m², as the mean of its two sides."]}, "run_times": {"this_property": ["The learned potential PET-OMat, first guess at the structure, which DFT may not use (8 atoms): 10 s on 4 vCPUs (Intel Xeon).", "The learned potential PET-OMat, screening and relaxations of candidate slabs, 4 runs (at most 128 atoms): from 37 s (1 face) to 3.5 min (13 faces) on 16 vCPUs, summing to 5.8 min.", "r²SCAN single point, 23 runs: from 12 s (16 atoms, 105 k-points) to 5.1 min (80 atoms, 54 k-points, cell with vacuum) on 16 vCPUs, summing to 36 min.", "r²SCAN single point, 5 runs: from 21 s (8 atoms, 225 k-points) to 37 s (24 atoms, 9 k-points, cell with vacuum) on 4 vCPUs (Intel Xeon), summing to 2.7 min.", "r²SCAN single point, 3 runs (8 atoms): from 21 s (252 k-points) to 1.7 min (1,377 k-points) on 4 vCPUs, summing to 2.4 min.", "r²SCAN relaxation in a fixed cell, 13 runs (cell with vacuum): from 26 s (24 atoms, 16 k-points, 5 steps) to 4.2 min (80 atoms, 12 k-points, 7 steps) on 16 vCPUs, summing to 14 min.", "HSE06 single point with band energies (8 atoms, 100 k-points, bands at 3 k-points): 35 s on 16 vCPUs (AMD EPYC).", "r²SCAN single point with band energies, 2 runs (8 atoms, bands at 1 k-point): 13 s (100 k-points) and 17 s (128 k-points) on 4 vCPUs (Intel Xeon).", "r²SCAN single point with band energies, 2 runs (cell with vacuum): 49 s (40 atoms, 25 k-points, bands at 20 k-points) and 4.2 min (80 atoms, 15 k-points, bands at 17 k-points) on 16 vCPUs.", "HSE06 single point, 5 runs (cell with vacuum): from 52 s (24 atoms, 9 k-points) to 2.2 min (48 atoms, 6 k-points) on 16 vCPUs, summing to 7.3 min.", "Together these used 19 vCPU-hours.", "These runs were for 6 cuts of its faces together."]}}